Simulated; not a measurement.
{"formula": "RhSb2", "space_group": "Pnnm", "property": "electric field gradients and quadrupole couplings", "method": {"name": "r²SCAN", "program": "dft", "known_error": "In our tests on 74 crystals, 83 quadrupole couplings of various elements lay typically 10% from the measured ones, and within 25% four times in five, though small ones can be far off."}, "notes": ["The gradients are for atoms at rest. Vzz is the tensor's principal value of largest size. A coupling is the size of eQVzz/h, for the isotope's tabulated quadrupole moment Q (Stone, IAEA, INDC(NDS)-0833, 2021).", "Spin–orbit coupling is left out, which can move the gradients at and beside Sb. In our tests it moved some heavy elements' by next to nothing, and Bi's in Bi₂Se₃ by over half.", "The remaining notes are on the crystal's structure and ground state.", "A measured crystal that otherwise matches it is reported with a distortion to a lower symmetry, which the calculated one lacks."], "caution": "Some of these results are doubtful; see the notes after them.", "values": {"sites": {"Rh": {"Vzz_1e21_V_per_m2": 6.01, "asymmetry": 0.64}, "Sb": {"Vzz_1e21_V_per_m2": -19.0, "asymmetry": 0.52, "Vzz_axis": "at 14° to its shortest bond (to Rh)", "isotope": "121Sb", "quadrupole_coupling_size_MHz": 250, "highest_NQR_line_MHz": 71.5}}}, "structure": {"cell": {"a": 5.727, "b": 6.615, "c": 3.524}, "sites": [["Rh", "2a", 0, 0, 0], ["Sb", "4g", 0.1937, 0.3621, 0]], "relaxed_in": "r²SCAN", "starting_structure": "a calculated one from the Alexandria database"}, "ground_state": {"method": "r²SCAN", "program": "dft", "energy_above_hull_meV_per_atom": 20, "magnetic_order": "none"}, "notes_on_the_results": {"notes": ["By Löwdin's projections, Sb's p orbital along the axis of Vzz holds 1.19 electrons, and the two across it 1.02 each on average. These counts move charge from anions to cations, so they compare only between sites with like neighbours, and to about 0.03 electron. In our tests an imbalance of under 0.2 electron followed the gradient poorly.", "At Rh, a coarser mesh of k-points may change the gradient by up to a quarter, or by 0.04 × 10²¹ V/m² where it is small.", "The remaining notes are on the crystal's structure and ground state.", "The crystal lies 20 meV per atom above another structure of this formula, a measured one (COD 1540266) in space group P2_1/c."]}, "run_times": {"this_property": ["r²SCAN single point with electric field gradients (6 atoms, 2,880 k-points): 16 s on 16 vCPUs (AMD EPYC).", "r²SCAN single point with electric field gradients (6 atoms, 1,344 k-points): 28 s on 4 vCPUs (AMD EPYC).", "r²SCAN single point (6 atoms, 660 k-points): 26 s on 4 vCPUs (AMD EPYC).", "Together these used 7.9 vCPU-minutes."]}}